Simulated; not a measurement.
{"material": "Bi on CdS(000-1)", "family": "semiconductors under one contact", "design": {"semiconductor": "CdS", "face": "(000-1)", "contact": "Bi"}, "name": "Bi on CdS(000-1)", "semiconductor": "CdS", "semiconductor_face": "(000-1)", "contact": "Bi", "contact_structure": "arsenic type", "contact_space_group": "R-3m", "spin": "none, so any magnetic order is left out", "terminating_element": null, "segregated_element": null, "method": "Periodic cells of alternating semiconductor and contact, each with two interfaces and its own orientation of the contact, which takes the strain. The learned potential PET-MAD chose each cell's endings and arrangement. Our DFT code then relaxed all but the semiconductor's middle in r²SCAN (PAW, 480 eV). A barrier joins r²SCAN's Fermi level to the bulk's HSE06 band edges through the electrostatic potential in that middle, with spin–orbit coupling in the valence edge. It is the named face's, and the interface energy is the mean of that face's and the opposite one's. The interface energy is against the bulk semiconductor and the strained contact, whose strain energy is the learned potential's, at the chemical potentials given, which are in the middle of any range that is left free, and against the pure element for any added atoms. That with no reservoir has each cell at the potentials that favour it least, of those that the two crystals allow. A relaxation has settled once its forces are under 0.12 eV/Å and the next step promises under 0.03 eV, or once they are under 0.35 eV/Å and two steps have gained under 0.03 eV.", "check_against_measurements": {"summary": "The calculated electron barriers were compared with 84 published values, for cleanly laid metals and a few silicides on 16 semiconductors, and their difference between two semiconductors under one contact was 0.42 eV off (root mean square), or 0.38 eV without two partly finished cases. Diamond, SiC, GaN and ZnO were then set aside, as their barriers had been 0.6 to 1.2 eV off in separate checks of changing the contact, and on the other eleven it was 0.30 eV off, against 0.58 eV for predicting none, with barriers that were 0.16 eV too low on average, and nearly 0.4 eV on ZnS, ZnTe and CdTe. The difference between two contacts on one III–V crystal was worse than predicting none, and so was that between two nitrides or other such compounds on Si or Ge. On Ge, counting a later comparison, six of the seven contacts that were calculated under 0.35 eV measure 0.49 to 0.60. The ordered alloys, InAs, GaSb, AlSb, AlP, BP, BAs, BeTe, CdSe, the polar faces of CdS, compound contacts on any of these but Si and Ge, hole barriers, interface energies and the effect of changing the face are unchecked.", "properties": {"electron barrier": {"bar": "missed, with an error in a change of 0.42 eV, against a bar of 0.40 and 1.50 for predicting no change, once two partly finished cases are counted", "least_change_taken_as_resolved": "0.45 eV"}}, "failed": {"a barrier's change between two contacts on one III–V crystal": "an error in a change of 0.22 eV, against a bar of 0.40 and 0.17 for predicting no change", "a barrier's change between two nitrides or other such compounds on Si or Ge": "an error in a change of 0.36 eV, against a bar of 0.40 and 0.26 for predicting no change"}}, "notes": ["on this polar face the barrier is rough, as the potential's slope in the semiconductor's middle is followed in a straight line to the face", "every interface is clean and at 0 K; the search lets the outer 3 to 4 Å of each crystal mix, which for a reactive metal can take up most or all of the contact, as that may be only 11 Å thick", "the search is short and can miss the lowest arrangement, and the barriers have no image lowering or band bending", "the k-mesh is shifted to leave out the zone's centre, so states at a band's very edge aren't sampled; a negative barrier means that the Fermi level lies in the band, and its size is rough", "VASP supplied the band edges' small steps from the k-mesh to the true extrema, and the spin–orbit shift", "the search could add or remove outer atoms, so the element that meets the contact needn't be the one that usually ends this face"], "electron_barrier_eV": 0.84, "hole_barrier_eV": 1.33, "hse06_band_gap_eV": 2.16, "interface_energy_J_per_m2": 0.52, "interface_energy_with_no_reservoir_J_per_m2": 0.52, "values_are": "means over the cells", "cells_without_a_result": 0, "barrier_standard_error_eV": 0.27, "barrier_standard_error_is": "from these cells' scatter", "chemical_potentials_against_the_elements_eV": {"Cd": -0.81, "S": -0.81, "Bi": 0.0}, "cells": [{"contact_face": "(10-11)", "contact_strains_percent": [6.3, -3.9], "area_angstrom2": 60.2, "formula": "Bi24Cd32S32", "electron_barrier_eV": 0.57, "hole_barrier_eV": 1.59, "interface_energy_J_per_m2": 0.56, "rough_electron_barrier_at_the_opposite_face_eV": 0.32, "k_mesh": [4, 4, 1], "largest_force_eV_per_angstrom": 0.087, "relaxation_settled": true, "thickest_mixed_layer_angstrom": 0.0, "contact_atoms": 24, "contact_atoms_over_3.6_angstrom_from_the_semiconductors": 18, "structure_from_the_learned_potential": {"lattice_angstrom": [[8.341, 0.0, 0.0], [4.17, 7.223, 0.0], [-1.62, -1.682, 42.462]], "species": ["Bi", "Bi", "Bi", "Bi", "Bi", "Bi", "Cd", "Cd", "Cd", "Cd", "S", "S", "S", "S", "Cd", "Cd", "Cd", "Cd", "S", "S", "S", "S", "Cd", "Cd", "Cd", "Cd", "S", "S", "S", "S", "Cd", "Cd", "Cd", "Cd", "S", "S", "S", "S", "Cd", "Cd", "Cd", "Cd", "S", "S", "S", "S", "Cd", "Cd", "Cd", "Cd", "S", "S", "S", "S", "Cd", "Cd", "Cd", "Cd", "S", "S", "S", "S", "Cd", "Cd", "Cd", "Cd", "S", "S", "S", "S", "Bi", "Bi", "Bi", "Bi", "Bi", "Bi", "Bi", "Bi", "Bi", "Bi", "Bi", "Bi", "Bi", "Bi", "Bi", "Bi", "Bi", "Bi"], "cartesian_positions_angstrom": [[9.943, 2.833, -16.49], [5.757, 5.22, -16.432], [5.702, 0.29, -16.36], [2.873, 0.457, -15.038], [7.438, 3.187, -14.729], [11.392, 5.144, -14.991], [3.984, 4.883, -12.12], [8.311, 4.783, -12.463], [2.266, 1.128, -12.175], [6.348, 1.42, -12.319], [10.331, 3.524, -11.397], [8.58, 7.158, -11.499], [0.036, 0.104, -11.475], [6.122, 3.771, -11.356], [10.398, 3.574, -8.829], [8.423, 7.191, -8.911], [0.02, 0.042, -8.883], [6.198, 3.656, -8.808], [6.278, 1.235, -8.065], [2.15, 1.158, -8.077], [8.328, 4.81, -8.055], [4.108, 4.862, -8.057], [6.256, 1.204, -5.5], [8.341, 4.816, -5.5], [2.085, 1.204, -5.5], [4.17, 4.816, -5.5], [0.0, 0.0, -4.666], [10.426, 3.612, -4.666], [8.341, 7.223, -4.666], [6.256, 3.612, -4.666], [0.0, 0.0, -2.112], [10.426, 3.612, -2.112], [8.341, 7.223, -2.112], [6.256, 3.612, -2.112], [6.256, 1.204, -1.277], [8.341, 4.816, -1.277], [2.085, 1.204, -1.277], [4.17, 4.816, -1.277], [6.256, 1.204, 1.277], [8.341, 4.816, 1.277], [2.085, 1.204, 1.277], [4.17, 4.816, 1.277], [0.0, 0.0, 2.112], [10.426, 3.612, 2.112], [8.341, 7.223, 2.112], [6.256, 3.612, 2.112], [0.0, 0.0, 4.666], [10.426, 3.612, 4.666], [8.341, 7.223, 4.666], [6.256, 3.612, 4.666], [6.256, 1.204, 5.5], [8.341, 4.816, 5.5], [2.085, 1.204, 5.5], [4.17, 4.816, 5.5], [2.073, 1.216, 8.052], [6.274, 1.207, 8.051], [8.332, 4.802, 8.046], [4.156, 4.784, 8.052], [8.343, 7.222, 8.811], [4.176, 7.198, 8.855], [6.252, 3.61, 8.9], [10.405, 3.613, 8.915], [4.226, 0.072, 11.339], [0.021, 0.078, 11.397], [6.189, 3.506, 11.454], [10.381, 3.547, 11.48], [8.273, 4.842, 12.3], [4.126, 4.813, 12.288], [6.276, 1.16, 12.332], [2.14, 1.17, 12.288], [4.347, 3.782, 14.824], [8.634, 1.302, 14.781], [8.526, 5.996, 14.737], [5.794, 6.11, 16.246], [9.92, 3.724, 16.275], [6.013, 1.337, 16.396], [2.935, 1.296, 18.555], [6.955, 3.408, 18.487], [11.261, 6.193, 18.519], [8.573, 1.244, 20.085], [4.296, 3.646, 20.06], [8.598, 6.279, 20.108], [9.826, 3.61, 22.336], [5.579, 6.045, 22.325], [5.483, 1.037, 22.26], [7.157, 3.86, 23.923], [11.199, 6.002, 23.817], [2.823, 1.193, 23.828]]}, "structure_relaxed_in_r2scan": {"lattice_angstrom": [[8.341, 0.0, 0.0], [4.17, 7.223, 0.0], [-1.813, -1.676, 42.435]], "species": ["Bi", "Bi", "Bi", "Bi", "Bi", "Bi", "Cd", "Cd", "Cd", "Cd", "S", "S", "S", "S", "Cd", "Cd", "Cd", "Cd", "S", "S", "S", "S", "Cd", "Cd", "Cd", "Cd", "S", "S", "S", "S", "Cd", "Cd", "Cd", "Cd", "S", "S", "S", "S", "Cd", "Cd", "Cd", "Cd", "S", "S", "S", "S", "Cd", "Cd", "Cd", "Cd", "S", "S", "S", "S", "Cd", "Cd", "Cd", "Cd", "S", "S", "S", "S", "Cd", "Cd", "Cd", "Cd", "S", "S", "S", "S", "Bi", "Bi", "Bi", "Bi", "Bi", "Bi", "Bi", "Bi", "Bi", "Bi", "Bi", "Bi", "Bi", "Bi", "Bi", "Bi", "Bi", "Bi"], "cartesian_positions_angstrom": [[9.866, 2.825, -16.486], [5.647, 5.266, -16.517], [5.608, 0.416, -16.317], [2.823, 0.434, -15.032], [7.367, 3.175, -14.794], [11.338, 5.152, -15.017], [3.999, 4.876, -12.219], [8.309, 4.739, -12.443], [2.284, 1.128, -12.185], [6.386, 1.397, -12.299], [10.35, 3.52, -11.398], [8.598, 7.14, -11.494], [0.066, 0.08, -11.467], [6.121, 3.754, -11.369], [10.408, 3.572, -8.85], [8.436, 7.191, -8.924], [0.03, 0.039, -8.895], [6.208, 3.656, -8.827], [6.288, 1.234, -8.053], [2.158, 1.156, -8.066], [8.336, 4.806, -8.046], [4.116, 4.857, -8.046], [6.256, 1.204, -5.5], [8.341, 4.816, -5.5], [2.085, 1.204, -5.5], [4.17, 4.816, -5.5], [0.0, 0.0, -4.666], [10.426, 3.612, -4.666], [8.341, 7.223, -4.666], [6.256, 3.612, -4.666], [0.0, 0.0, -2.112], [10.426, 3.612, -2.112], [8.341, 7.223, -2.112], [6.256, 3.612, -2.112], [6.256, 1.204, -1.277], [8.341, 4.816, -1.277], [2.085, 1.204, -1.277], [4.17, 4.816, -1.277], [6.256, 1.204, 1.277], [8.341, 4.816, 1.277], [2.085, 1.204, 1.277], [4.17, 4.816, 1.277], [0.0, 0.0, 2.112], [10.426, 3.612, 2.112], [8.341, 7.223, 2.112], [6.256, 3.612, 2.112], [0.0, 0.0, 4.666], [10.426, 3.612, 4.666], [8.341, 7.223, 4.666], [6.256, 3.612, 4.666], [6.256, 1.204, 5.5], [8.341, 4.816, 5.5], [2.085, 1.204, 5.5], [4.17, 4.816, 5.5], [2.069, 1.207, 8.055], [6.276, 1.201, 8.049], [8.335, 4.801, 8.052], [4.162, 4.785, 8.051], [8.345, 7.224, 8.809], [4.173, 7.193, 8.872], [6.255, 3.603, 8.892], [10.416, 3.609, 8.902], [4.231, 0.058, 11.336], [0.01, 0.067, 11.417], [6.241, 3.509, 11.443], [10.4, 3.55, 11.464], [8.313, 4.835, 12.243], [4.155, 4.794, 12.314], [6.274, 1.164, 12.354], [2.135, 1.167, 12.278], [4.509, 3.813, 14.828], [8.783, 1.374, 14.843], [8.671, 6.028, 14.727], [5.972, 6.164, 16.267], [10.13, 3.804, 16.32], [6.14, 1.139, 16.43], [2.842, 1.289, 18.643], [6.95, 3.424, 18.489], [11.2, 6.257, 18.62], [8.568, 1.33, 20.216], [4.453, 3.52, 20.175], [8.529, 6.14, 20.091], [9.604, 3.717, 22.355], [5.436, 6.016, 22.272], [5.282, 1.109, 22.188], [7.009, 3.864, 23.946], [11.169, 5.984, 23.822], [2.722, 1.191, 23.811]]}}, {"contact_face": "(0001)", "contact_strains_percent": [6.3, 6.3], "area_angstrom2": 60.2, "formula": "Bi24Cd32S32", "electron_barrier_eV": 1.1, "hole_barrier_eV": 1.06, "interface_energy_J_per_m2": 0.48, "rough_electron_barrier_at_the_opposite_face_eV": 0.57, "k_mesh": [4, 4, 1], "largest_force_eV_per_angstrom": 0.043, "relaxation_settled": true, "thickest_mixed_layer_angstrom": 0.0, "contact_atoms": 24, "contact_atoms_over_3.6_angstrom_from_the_semiconductors": 17, "structure_from_the_learned_potential": {"lattice_angstrom": [[8.341, 0.0, 0.0], [4.17, 7.223, 0.0], [2.032, 3.572, 42.692]], "species": ["Bi", "Bi", "Bi", "Bi", "Bi", "Bi", "Cd", "Cd", "Cd", "Cd", "S", "S", "S", "S", "Cd", "Cd", "Cd", "Cd", "S", "S", "S", "S", "Cd", "Cd", "Cd", "Cd", "S", "S", "S", "S", "Cd", "Cd", "Cd", "Cd", "S", "S", "S", "S", "Cd", "Cd", "Cd", "Cd", "S", "S", "S", "S", "Cd", "Cd", "Cd", "Cd", "S", "S", "S", "S", "Cd", "Cd", "Cd", "Cd", "S", "S", "S", "S", "Cd", "Cd", "Cd", "Cd", "S", "S", "S", "S", "Bi", "Bi", "Bi", "Bi", "Bi", "Bi", "Bi", "Bi", "Bi", "Bi", "Bi", "Bi", "Bi", "Bi", "Bi", "Bi", "Bi", "Bi"], "cartesian_positions_angstrom": [[8.341, 0.01, -16.648], [4.182, 2.423, -16.582], [8.346, 4.821, -15.553], [2.584, 0.303, -15.012], [6.808, 2.093, -14.998], [3.144, 4.858, -15.001], [8.352, 4.827, -12.568], [2.154, 1.146, -12.19], [4.094, 4.812, -12.177], [6.294, 1.297, -12.175], [10.336, 3.559, -11.442], [8.453, 7.176, -11.438], [6.264, 3.741, -11.438], [12.523, 7.236, -11.4], [10.398, 3.588, -8.874], [8.386, 7.216, -8.871], [6.249, 3.658, -8.872], [12.518, 7.229, -8.829], [6.27, 1.244, -8.063], [2.117, 1.184, -8.063], [4.138, 4.811, -8.064], [8.345, 4.82, -8.049], [6.256, 1.204, -5.5], [8.341, 4.816, -5.5], [2.085, 1.204, -5.5], [4.17, 4.816, -5.5], [0.0, 0.0, -4.666], [10.426, 3.612, -4.666], [8.341, 7.223, -4.666], [6.256, 3.612, -4.666], [0.0, 0.0, -2.112], [10.426, 3.612, -2.112], [8.341, 7.223, -2.112], [6.256, 3.612, -2.112], [6.256, 1.204, -1.277], [8.341, 4.816, -1.277], [2.085, 1.204, -1.277], [4.17, 4.816, -1.277], [6.256, 1.204, 1.277], [8.341, 4.816, 1.277], [2.085, 1.204, 1.277], [4.17, 4.816, 1.277], [0.0, 0.0, 2.112], [10.426, 3.612, 2.112], [8.341, 7.223, 2.112], [6.256, 3.612, 2.112], [0.0, 0.0, 4.666], [10.426, 3.612, 4.666], [8.341, 7.223, 4.666], [6.256, 3.612, 4.666], [6.256, 1.204, 5.5], [8.341, 4.816, 5.5], [2.085, 1.204, 5.5], [4.17, 4.816, 5.5], [6.25, 1.2, 8.054], [2.092, 1.179, 8.063], [4.181, 4.831, 8.063], [8.314, 4.812, 8.063], [10.424, 3.608, 8.786], [8.333, 0.012, 8.892], [6.242, 3.598, 8.895], [8.351, 7.214, 8.895], [10.419, 3.602, 11.318], [4.253, 7.208, 11.461], [6.206, 3.689, 11.465], [8.272, 7.131, 11.465], [4.113, 4.831, 12.296], [2.116, 1.228, 12.295], [8.339, 4.749, 12.302], [6.239, 1.192, 12.33], [6.235, 6.028, 14.702], [10.41, 3.616, 14.76], [6.244, 1.206, 14.985], [8.934, 5.914, 16.262], [4.799, 3.755, 16.265], [0.842, 1.195, 16.277], [11.795, 5.984, 18.563], [3.41, 1.185, 18.568], [7.615, 3.627, 18.56], [10.396, 3.605, 20.063], [6.225, 6.01, 20.069], [6.236, 1.2, 20.03], [8.991, 1.183, 22.381], [4.802, 3.597, 22.383], [8.985, 5.985, 22.382], [11.783, 5.989, 23.855], [3.409, 1.176, 23.848], [7.604, 3.609, 23.849]]}, "structure_relaxed_in_r2scan": {"lattice_angstrom": [[8.341, 0.0, 0.0], [4.17, 7.223, 0.0], [2.045, 3.542, 42.612]], "species": ["Bi", "Bi", "Bi", "Bi", "Bi", "Bi", "Cd", "Cd", "Cd", "Cd", "S", "S", "S", "S", "Cd", "Cd", "Cd", "Cd", "S", "S", "S", "S", "Cd", "Cd", "Cd", "Cd", "S", "S", "S", "S", "Cd", "Cd", "Cd", "Cd", "S", "S", "S", "S", "Cd", "Cd", "Cd", "Cd", "S", "S", "S", "S", "Cd", "Cd", "Cd", "Cd", "S", "S", "S", "S", "Cd", "Cd", "Cd", "Cd", "S", "S", "S", "S", "Cd", "Cd", "Cd", "Cd", "S", "S", "S", "S", "Bi", "Bi", "Bi", "Bi", "Bi", "Bi", "Bi", "Bi", "Bi", "Bi", "Bi", "Bi", "Bi", "Bi", "Bi", "Bi", "Bi", "Bi"], "cartesian_positions_angstrom": [[8.343, 0.012, -16.644], [4.177, 2.432, -16.578], [8.357, 4.807, -15.575], [2.596, 0.292, -15.032], [6.792, 2.097, -14.999], [3.142, 4.875, -14.994], [8.348, 4.82, -12.536], [2.143, 1.137, -12.231], [4.098, 4.813, -12.189], [6.289, 1.28, -12.2], [10.342, 3.549, -11.451], [8.446, 7.175, -11.44], [6.261, 3.729, -11.44], [12.521, 7.234, -11.398], [10.402, 3.586, -8.89], [8.39, 7.214, -8.882], [6.257, 3.661, -8.881], [12.521, 7.231, -8.843], [6.271, 1.244, -8.058], [2.119, 1.184, -8.057], [4.141, 4.81, -8.06], [8.351, 4.82, -8.044], [6.256, 1.204, -5.5], [8.341, 4.816, -5.5], [2.085, 1.204, -5.5], [4.17, 4.816, -5.5], [0.0, 0.0, -4.666], [10.426, 3.612, -4.666], [8.341, 7.223, -4.666], [6.256, 3.612, -4.666], [0.0, 0.0, -2.112], [10.426, 3.612, -2.112], [8.341, 7.223, -2.112], [6.256, 3.612, -2.112], [6.256, 1.204, -1.277], [8.341, 4.816, -1.277], [2.085, 1.204, -1.277], [4.17, 4.816, -1.277], [6.256, 1.204, 1.277], [8.341, 4.816, 1.277], [2.085, 1.204, 1.277], [4.17, 4.816, 1.277], [0.0, 0.0, 2.112], [10.426, 3.612, 2.112], [8.341, 7.223, 2.112], [6.256, 3.612, 2.112], [0.0, 0.0, 4.666], [10.426, 3.612, 4.666], [8.341, 7.223, 4.666], [6.256, 3.612, 4.666], [6.256, 1.204, 5.5], [8.341, 4.816, 5.5], [2.085, 1.204, 5.5], [4.17, 4.816, 5.5], [6.245, 1.202, 8.049], [2.086, 1.173, 8.058], [4.18, 4.834, 8.06], [8.305, 4.818, 8.058], [10.418, 3.608, 8.778], [8.327, 0.014, 8.9], [6.24, 3.599, 8.904], [8.348, 7.219, 8.906], [10.416, 3.608, 11.292], [4.24, 7.217, 11.462], [6.21, 3.696, 11.466], [8.278, 7.153, 11.469], [4.105, 4.833, 12.296], [2.107, 1.235, 12.315], [8.343, 4.764, 12.317], [6.238, 1.208, 12.347], [6.245, 6.047, 14.664], [10.396, 3.629, 14.735], [6.246, 1.219, 15.001], [8.918, 5.938, 16.285], [4.799, 3.763, 16.26], [0.839, 1.212, 16.298], [11.786, 6.005, 18.578], [3.421, 1.184, 18.57], [7.609, 3.616, 18.559], [10.39, 3.599, 20.081], [6.231, 6.005, 20.09], [6.231, 1.206, 20.067], [9.033, 1.184, 22.352], [4.811, 3.572, 22.367], [8.972, 5.954, 22.353], [11.773, 6.011, 23.846], [3.442, 1.144, 23.884], [7.611, 3.569, 23.876]]}}], "notes_on_the_results": {"notes": ["the calculated gap is 0.2 to 0.4 eV narrower than the measured one"]}, "run_times": ["structure search with the learned potential PET-MAD, 2 runs (88 atoms): 491 to 498 s each on 16 vCPUs (AMD EPYC).", "r²SCAN relaxation in our DFT code, 2 runs (88 atoms): 102 to 287 s each on 16 vCPUs (AMD EPYC, Intel Xeon).", "r²SCAN single point in our DFT code (88 atoms): 280 s on 16 vCPUs (AMD EPYC).", "r²SCAN single point in our DFT code (88 atoms): 142 s on 16 vCPUs (AMD EPYC)."]}